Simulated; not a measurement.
{"formula": "Sr3Sc2TeO9", "space_group": "P-3m1", "property": "relaxed structure and formation energy", "method": {"name": "r²SCAN", "program": "dft", "known_error": "On oxides and halides in our tests, it missed measured formation enthalpies by 0.07 eV per atom and volumes by 1% on average. Its competing phases and elements may have used any of our builds. Put on one zero, their energies agreed within 0.13 meV per atom in nine of ten, but about one magnetic run in fifty ended in another state."}, "notes": ["The values with spin–orbit coupling rest on a further run, with no atom moved. All the others leave it out.", "The hull is built from a list of measured and predicted phases of these elements, in the same method. Most of those were relaxed by a learned potential and then loosely by DFT, which in a few left the potential's cell as it was.", "In our tests the cohesive energies of 22 transition metals missed by 0.4 eV per atom on average, and a compound carries its elements' errors in proportion.", "A label such as Sr1 counts that element's sites, in the structure's order.", "Our list of phases has no other structure of this formula, so none was compared.", "The gap in r²SCAN is typically 20 to 30% too narrow, by our tests."], "caution": "Some of these results are doubtful; see the notes after them.", "values": {"formation_energy_eV_per_atom": -2.995, "energy_above_hull_meV_per_atom": 0, "cohesive_energy_eV_per_atom": 5.75, "band_gap_eV": 4.13, "gap_is_direct": false, "least_direct_gap_eV": 4.21, "density_g_per_cm3": 5.24, "volume_Å3_per_atom": 13.2, "magnetic_order": "none", "formation_energy_with_spin_orbit_eV_per_atom": -2.99, "band_gap_with_spin_orbit_eV": 4.13, "least_direct_gap_with_spin_orbit_eV": 4.22, "dimensions_of_bonding": 3, "is_polar": false, "nearest_neighbours_Å": {"Te–O": 1.91, "Sc–O": 2.0, "Sr–O": 2.73}, "neighbours": {"Sr1": "12 O (6 at 2.86 and 6 at 2.87 Å) [SrO₁₂ cuboctahedron]", "Sr2": "12 O (3 at 2.73, 6 at 2.87 and 3 at 2.98 Å) [SrO₁₂ cuboctahedron]", "Sc": "6 O (3 at 2.00 and 3 at 2.15 Å) [ScO₆ octahedron]", "Te": "6 O at 1.91 Å [TeO₆ octahedron]", "O1": "2 Sc at 2.00 Å (180° apart) and 4 Sr (2 at 2.73 and 2 at 2.86 Å)", "O2": "1 Te at 1.91 Å, 1 Sc at 2.15 Å (Te–O–Sc 179°) and 4 Sr (3 at 2.87 and 1 at 2.98 Å)"}, "shortest_distances_of_other_pairs_Å": {"Sr–Sc": 3.31, "Sr–Sr": 3.95, "Sc–Sc": 4.0}, "lowest_mixture_of_other_formulas": [{"formula": "Sr3TeO6", "space_group": "P-1", "share_of_atoms": 0.667, "formation_energy_eV_per_atom": -2.558, "structure_is_from": "the Materials Project"}, {"formula": "Sc2O3", "space_group": "Ia-3", "share_of_atoms": 0.333, "formation_energy_eV_per_atom": -3.857, "structure_is_from": "the Materials Project"}], "energy_above_that_mixture_meV_per_atom": -3}, "structure": {"cell": {"a": 5.71, "c": 7.01}, "sites": [["Sr", "1a", 0, 0, 0], ["Sr", "2d", "1/3", "2/3", 0.3109], ["Sc", "2d", "1/3", "2/3", 0.8385], ["Te", "1b", 0, 0, 0.5], ["O", "3e", 0.5, 0, 0], ["O", "6i", 0.1582, 0.8418, 0.6572]], "relaxed_in": "r²SCAN", "before_relaxation": {"source": "a guess, made by putting other elements into another crystal's structure, and relaxing or resizing it with learned potentials", "space_group": "P-3m1", "cell": {"a": 5.712, "c": 7.016}, "sites": [["Sr", "1a", 0, 0, 0], ["Sr", "2d", "1/3", "2/3", 0.3111], ["Sc", "2d", "1/3", "2/3", 0.8391], ["Te", "1b", 0, 0, 0.5], ["O", "3e", 0.5, 0, 0], ["O", "6i", 0.1587, 0.8413, 0.6578]]}}, "notes_on_the_results": {"notes": ["A learned potential took the relaxation's first steps, and DFT finished it. Its relaxation looked for no distortion of lower symmetry, except any that an order of spins or orbitals brings. A separate calculation of its harmonic phonons, in the same method, gave an imaginary mode. That may mean that the crystal would distort at 0 K. These values are for the structure as given.", "Through its 12 O, Sr1 shares faces with 6 Sr, 6 Sc and 2 Te, and corners with 12 Sr. Through its 12 O, Sr2 shares faces with 6 Sr, 5 Sc and 3 Te, and corners with 12 Sr. Through its 6 O, Sc shares faces with 8 Sr, and corners with 3 Sc (Sc–O–Sc 180°) and 3 Te. Through its 6 O, Te shares faces with 8 Sr, and corners with 6 Sc.", "The formation energy is relative to fcc Sr (ferromagnetic in r²SCAN, unlike the real metal; the moments lower that metal by about 8 meV per Sr atom), hcp Sc (ferromagnetic in r²SCAN, unlike the real metal; the moments lower that metal by about 40 meV per Sc atom), trigonal Te and O₂ molecules.", "The relaxed crystal is itself among the listed phases, one built by analogy with a form of Sr₃Fe₂TeO₉.", "No moments survive from a start with parallel spins.", "The band gap is indirect, from A to Γ. The least direct gap lies at Γ."]}, "run_times": {"relaxation_and_ground_state": ["The learned potential PET-MAD, first guess at the structure, which DFT may not use (15 atoms): 11 s on 4 vCPUs (AMD EPYC).", "r²SCAN single point, 3 runs (15 atoms): from 7 s (36 k-points) to 14 s (4×4×4 k-mesh, spin-polarised) on 4 vCPUs (AMD EPYC), summing to 34 s.", "r²SCAN relaxation (15 atoms, 4×4×4 k-mesh, 6 steps): 14 s on 4 vCPUs (AMD EPYC).", "r²SCAN single point with band energies, 2 runs (15 atoms, 4×4×4 k-mesh): 9 s (bands at 8 k-points) and 14 s (bands at 39 k-points) on 4 vCPUs (AMD EPYC).", "r²SCAN+SOC single point with band energies (15 atoms, 36 k-points, bands at 10 k-points): 8 s on 16 vCPUs (AMD EPYC).", "Together these used 7.6 vCPU-minutes."]}}